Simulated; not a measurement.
{"formula": "CuBr", "space_group": "F-43m", "property": "relaxed structure and ground state", "method": {"name": "PBE+D3", "program": "dft", "in_general": "The crystal is relaxed with density functional theory in a plane-wave PAW code, using PBE+D3, with spin. That is PBE, a GGA functional, with the D3(BJ) correction for dispersion forces. DFT starts from a learned potential's guess (PET-MAD or PET-OMat) where that lies near the starting structure, and from the starting structure too where the guess goes far. A few collinear magnetic orders are tried wherever a moment survives, and the relaxation keeps the starting symmetry unless such an order lowers it. All this is at 0 K, for perfectly ordered crystals, without zero-point energy, spin–orbit coupling or a Hubbard U."}, "structure": {"cell": {"a": 5.626}, "sites": [["Cu", "4a", 0, 0, 0], ["Br", "4c", 0.25, 0.25, 0.25]], "relaxed_in": "PBE+D3", "starting_structure": "a measured one from the Crystallography Open Database", "before_relaxation": {"space_group": "F-43m", "cell": {"a": 5.695}, "sites": [["Cu", "4a", 0, 0, 0], ["Br", "4c", 0.25, 0.25, 0.25]]}}, "values": {"volume_Å3_per_atom": 22.26, "density_g_per_cm3": 5.35, "formation_energy_eV_per_atom": -0.144, "band_gap_eV": 0.51, "least_direct_gap_eV": 0.51, "magnetic_order": "none"}, "measured": ["Measured at an unlisted temperature: a = 5.695 Å (Hull and Keen, Physical Review B, 1994; COD 9013929). The relaxed volume is 3.6% smaller."], "notes_on_the_results": {"notes": ["Relaxed CuBr: space group F-43m, 2 atoms in the primitive cell, 22.26 Å³ per atom, 5.35 g/cm³", "Neighbours: Cu has 4 Br at 2.44 Å [CuBr₄ tetrahedron]. Br has 4 Cu at 2.44 Å. The shortest Cu–Cu distance is 3.98 Å.", "Formation energy: −0.144 eV per atom, from fcc Cu (space group Fm-3m) and solid Br₂ (space group Cmce).", "Magnetism: no moments. No lower state came from starting with parallel or opposed spins.", "Band gap (PBE+D3): 0.51 eV, direct, at Γ."]}, "run_times": {"this_calculation": ["PBE+D3 single point, 6 runs: from 1 s (2 atoms, 8×8×8 k-mesh, light settings) to 8 s (4 atoms, 256 k-points, spin-polarised, light settings) on 4 vCPUs (Intel Xeon), summing to 24 s.", "PBE+D3 relaxation (2 atoms, 432 k-points, 4 steps): 4 s on 4 vCPUs (Intel Xeon).", "PBE+D3 single point with band energies, 2 runs (2 atoms, 8×8×8 k-mesh): 2 s (bands at 2 k-points) and 3 s (bands at 108 k-points) on 4 vCPUs (Intel Xeon).", "s-dftd3, D3 dispersion energies at several volumes (2 atoms): 1 s on 4 vCPUs (AMD EPYC).", "Together these used 2.3 vCPU-minutes."]}}